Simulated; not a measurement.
{"material": "Fd-3m C(111) on P6₃/mmc Ti(0001)", "what": "A dielectric film's permittivity, and the inverse capacitance of its ideal interface, calculated in r²SCAN+rVV10", "check_against_measurements": "The interface capacitance from this method failed its check against measurements, so it is only an ideal, abrupt interface's and shouldn't be taken for a real device's. On six measured capacitors it did worse than guessing, being about 60 m²/F too low for two of amorphous Al₂O₃, for which sapphire stood in, and from 7 too low to 9 too high for the others. The permittivities were far better than guessing, but also missed the bars that were set beforehand: the static one through a few crystals with soft modes, and the electronic one narrowly.", "cell": {"method": "Both lattices are from r²SCAN+rVV10 in VASP, and the electrode is strained to fit the film. This is the pair's smallest fit, whose faces needn't be those that would grow. The learned potential PET-MAD, with D3's dispersion, relaxed 32 placings and chose the endings and how the two lie. r²SCAN+rVV10 in our DFT code then relaxed the stack to 0.01 eV/Å, within any symmetry that it nearly had, and with the electrode's last 3 Å held where that potential left it. The DFT runs have no spin. It wasn't searched for unstable modes, and nothing tests whether the two would react.", "film": {"bulk_lattice_lengths_A": [3.559, 3.559, 3.559], "atoms": 92, "thickness_between_outer_atoms_A": 22.2, "plane_at_the_interface_before_relaxing": "4 C"}, "electrode": {"bulk_lattice_lengths_A": [2.93, 2.93, 4.638], "atoms": 15, "thickness_between_outer_atoms_A": 9.2, "plane_at_the_interface_before_relaxing": "3 Ti", "strain_in_the_plane": "−0.8% and −0.8%"}, "shortest_distance_across": "2.08 Å, from the electrode's Ti to the film's C"}, "warnings": ["Hydrogen closes the film's outer face."], "with_frozen_ions": {"method": "r²SCAN+rVV10, with electrons and then holes drawn in by a charged sheet over the film. The ions are frozen.", "program": "our DFT code", "no_value": "The gate changed the filling of the film's own levels by more than our limit, which is 2% of the added carriers, with both electrons and holes. That says nothing of a real stack's leakage, since this functional's gaps are too narrow and the levels may belong to the film's cut faces."}, "bulk_crystal": {"method": "The dielectric response of the film's bulk crystal in r²SCAN+rVV10, along the film's normal, at 0 K and in a fixed cell", "program": "our DFT code", "known_error": "Against measurements, the electronic value was 5% too high on average (41 crystals). The static one was a median of 5% off (43), but up to 60% too high where a mode is soft, and over three times too high in rutile.", "pressure_at_this_lattice_GPa": -0.5, "static_permittivity": 5.79, "electronic_permittivity": 5.79}, "structure": {"about": "As relaxed above. The first 92 atoms are the film's.", "cell_in_the_plane_A": [[5.033, 0.0], [-2.516, 4.359]], "symbols": "C C C C C C C C C C C C C C C C C C C C C C H C C C C C C C C C C C C C C C C C C C C C C H C C C C C C C C C C C C C C C C C C C C C C H C C C C C C C C C C C C C C C C C C C C C C H Ti Ti Ti Ti Ti Ti Ti Ti Ti Ti Ti Ti Ti Ti Ti", "positions_A": "0.00 0.00 38.10; 1.26 0.73 37.62; 1.26 0.73 36.07; 0.00 1.45 35.56; 0.00 1.45 34.02; 0.00 0.00 33.50; 0.00 0.00 31.96; 1.26 0.73 31.45; 1.26 0.73 29.91; 0.00 1.45 29.39; 0.00 1.45 27.85; 0.00 0.00 27.34; 0.00 0.00 25.80; 1.26 0.73 25.29; 1.26 0.73 23.75; 0.00 1.45 23.23; 0.00 1.45 21.69; 0.00 0.00 21.18; 0.00 0.00 19.63; 1.26 0.72 19.13; 1.25 0.73 17.57; 0.00 1.45 17.13; 0.00 0.00 39.21; -1.26 2.18 38.10; 0.00 2.90 37.62; 0.00 2.90 36.07; -1.26 3.63 35.56; -1.26 3.63 34.02; -1.26 2.18 33.50; -1.26 2.18 31.96; 0.00 2.90 31.45; 0.00 2.90 29.91; -1.26 3.63 29.39; -1.26 3.63 27.85; -1.26 2.18 27.34; -1.26 2.18 25.80; 0.00 2.90 25.29; 0.00 2.90 23.75; -1.26 3.63 23.23; -1.26 3.63 21.69; -1.26 2.18 21.18; -1.26 2.18 19.63; 0.00 2.91 19.13; 0.00 2.90 17.57; -1.25 3.63 17.06; -1.26 2.18 39.21; 2.52 0.00 38.10; 3.77 0.73 37.62; 3.77 0.73 36.07; 2.52 1.45 35.56; 2.52 1.45 34.02; 2.52 0.00 33.50; 2.52 0.00 31.96; 3.77 0.73 31.45; 3.77 0.73 29.91; 2.52 1.45 29.39; 2.52 1.45 27.85; 2.52 0.00 27.34; 2.52 0.00 25.80; 3.77 0.73 25.29; 3.77 0.73 23.75; 2.52 1.45 23.23; 2.52 1.45 21.69; 2.52 0.00 21.19; 2.52 0.00 19.65; 3.77 0.72 19.13; 3.78 0.73 17.57; 2.51 1.45 17.06; 2.52 0.00 39.21; 1.26 2.18 38.10; 2.52 2.90 37.62; 2.52 2.90 36.07; 1.26 3.63 35.56; 1.26 3.63 34.02; 1.26 2.18 33.50; 1.26 2.18 31.96; 2.52 2.90 31.45; 2.52 2.90 29.91; 1.26 3.63 29.39; 1.26 3.63 27.85; 1.26 2.18 27.34; 1.26 2.18 25.80; 2.52 2.90 25.29; 2.52 2.90 23.75; 1.26 3.63 23.23; 1.26 3.63 21.69; 1.26 2.18 21.18; 1.26 2.18 19.63; 2.52 2.90 19.12; 2.52 2.90 17.54; 1.26 3.64 17.06; 1.26 2.18 39.21; 0.00 4.36 6.00; 0.84 2.90 8.18; 0.00 4.36 10.54; 0.88 3.00 12.89; 0.00 4.36 15.24; 0.00 1.45 6.00; -1.68 4.36 8.18; 0.00 1.45 10.64; -1.62 4.27 12.89; 0.00 1.45 15.05; 2.52 2.90 6.00; 3.35 1.45 8.18; 2.52 2.90 10.54; 3.25 1.44 12.89; 2.52 2.90 15.23"}, "run_times": ["structure search with the learned potential PET-MAD and D3 (107 atoms): 408 s on 16 vCPUs (AMD EPYC).", "r²SCAN+rVV10 relaxation of the stack in our DFT code (107 atoms): 105 s on 16 vCPUs (AMD EPYC).", "r²SCAN+rVV10 gating of the stack with frozen ions in our DFT code, 2 runs (107 atoms): 122 to 152 s each on 16 vCPUs (AMD EPYC).", "r²SCAN+rVV10 dielectric response of the bulk crystal in our DFT code (2 atoms): 11 s on 16 vCPUs (AMD EPYC)."]}